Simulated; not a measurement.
{"formula": "WOF4", "space_group": "I4", "property": "point defect", "of": {"defect": "C on O's site"}, "method": {"name": "r²SCAN+rVV10 supercell at one k-point, searched from several starting structures in PBEsol, corrected for its size, and set against HSE06's band edges", "program": "VASP 6.6.1, with our DFT code for the band edges and the permittivity, and pydefect 0.10.1 for the correction", "known_error": "Twenty-four acceptors' levels were 0.26 eV from measured ones on average, and mostly too deep; formation energies were 0.5 eV off for Schottky and Frenkel pairs, nearly all in halides, and a like calculation of neutral oxygen vacancies was 0.8 eV off."}, "notes": ["Charges from +4 to −2 were calculated, in a supercell of 60 atoms whose images lie 9.8 Å apart. There, at one mean-value k-point, away from Γ, VASP relaxed 22 defect structures with PBEsol, and then, with r²SCAN+rVV10, the best at each charge that the defect held. A relaxation stops, often at its first step in the second functional, once it is predicted to gain under 4 meV more in the first or 8 meV in the second, and that gain is counted. One that runs out of steps may have up to 50 meV left. The size correction (after Kumagai and Oba) uses a static permittivity of 4.0 to 5.6 by axis.", "Each charge's spin was chosen at a k-point that splits degenerate levels, and in PBEsol unless another came close there, so a higher one may be the true one. Only the nearest neighbours are listed, so longer bonds may be left out.", "The remaining notes are on the crystal's structure and ground state.", "In a wide-gap oxide of Ti, V, Nb, Ta, Mo or W, the gap in r²SCAN+rVV10 is typically 0 to 15% below the measured edge of absorption, by our tests.", "With spin–orbit coupling a gap in r²SCAN+rVV10 is usually too narrow, so it needn't be nearer the real one than the gap without."], "caution": "Some of these results are doubtful; see the notes after them.", "structure": {"cell": {"a": 6.317, "c": 3.955}, "sites": [["W", "2a", 0, 0, 0], ["O", "2a", 0, 0, 0.4346], ["F", "8c", 0.0857, 0.2746, 0.9186]], "relaxed_in": "r²SCAN+rVV10", "starting_structure": "a calculated one from the Materials Project"}, "values": {"stable_charges": null, "transition_levels": null, "formation_energy_with_fermi_level_at_valence_band_top_eV": null, "formation_energy_with_fermi_level_in_mid_gap_eV": null}, "ground_state": {"method": "r²SCAN+rVV10", "program": "our DFT code", "energy_above_hull_meV_per_atom": 0, "magnetic_order": "none"}, "notes_on_the_results": {"notes": ["The band edges are HSE06's, by our DFT code, 6.3 eV apart. Aligned by the mean electrostatic potential, HSE06's valence-band top lies 0.89 eV below r²SCAN+rVV10's, and its conduction-band bottom 0.50 eV above r²SCAN+rVV10's, whose gap is 4.89 eV with the supercell's settings. These values leave out spin–orbit coupling, which narrows the ground state's gap by 0.13 eV. Unless it is said below, a deep level stays put while those edges move, so its depth changes by that edge's shift.", "The defect's levels aren't settled, since at a charge of +4 the whole cell rearranged. Started from the same rearrangement, the perfect supercell gains nothing that matters in PBEsol, so the rearrangement is the defect's own, and reaches too far for this cell.", "The study goes on without counting those runs of the defect, so none of the numbers below is settled. That leaves no calculated state at a charge of +4, though one there may be stable. It may lie far lower, so any formation energy below may be far too high, and any charge beyond those that were calculated is a guess. As the Fermi level rises through the gap, the defect's charge goes from +3 to +1, then 0, then −1, then −2. (+3/+1) lies 3.42 eV above the valence-band top and 2.86 eV below the conduction-band bottom. It takes more than one electron at once (negative U), and there the charge +2 lies 0.53 eV higher. (+1/0) lies 3.61 eV above the valence-band top and 2.67 eV below the conduction-band bottom. (0/−1) lies 4.62 eV above the valence-band top and 1.66 eV below the conduction-band bottom. (−1/−2) lies 5.11 eV above the valence-band top and 1.17 eV below the conduction-band bottom.", "At a charge of −2, it has 2 W at 1.84 Å, where O had 1 W at 1.72 Å. At a charge of −1, with one unpaired electron and 71% of the atoms' spin on one C and one W, it has 2 W at 1.85 to 2.12 Å, where O had 2 W at 1.72 to 2.24 Å. At a charge of 0, with two unpaired electrons and 72% of the atoms' spin on one C and one W, it has 2 W at 1.93 to 2.24 Å, where O had 2 W at 1.72 to 2.24 Å. At a charge of +1, with one unpaired electron and 67% of the atoms' spin on one W and one C, it has 1 F at 1.31 Å, where O had 1 W at 1.72 Å (of which 1 W is now 2.09 Å away), and lies 0.7 Å off the site, and one F atom has moved 1.1 Å off its site. At a charge of +3, with one unpaired electron and 56% of the atoms' spin on one W, it has 2 F at 1.29 Å, where O had 1 W at 1.72 Å (of which 1 W is now 3.99 Å away), and lies 1.6 Å off the site, and one F atom has moved 2.1 Å towards the defect's site.", "Formation energy, not settled: 3.92 eV with the Fermi level in mid-gap (−5.49 eV at the valence-band top and 2.13 eV at the conduction-band bottom), under the conditions of growth that favour the defect most, with chemical potentials, counted from the elements at 0 K, of 0.00 eV for C and −3.19 eV for O, in equilibrium with elemental C, solid WF₆ from the Materials Project and solid WC from the Materials Project. Where the energy is below zero, the defect would form until it had moved the Fermi level.", "At a charge of 0 the defect can capture a hole from the valence-band top, which frees 3.61 eV. Its luminescence isn't settled, since its levels aren't, so these numbers are only for information. The atoms then move, by 13.3 amu^½ Å in mass-weighted distance, and give 2.47 eV to phonons, so the emission peaks at 1.15 eV. Of that relaxation, 0.32 eV is the correction for the cell's size, mostly for the ions' polarisation beyond it. The motion and its forces are only those within the cell. By the forces that set off that motion, the phonons' mean energy is 40 meV, and so the Huang–Rhys factor is 62. That makes the band 0.74 eV wide at half its height in the cold, and 0.92 eV at 300 K. The two states' parabolas cross 0.13 eV up, which is the classical barrier to capture without light. Any error in HSE06's gap passes into these energies.", "At a charge of +4 at least one starting structure didn't settle, or rearranged the whole cell, and is left out.", "These further numbers aren't settled. A state at a charge of +4 isn't counted, since the whole cell rearranged. If it is counted, then by r²SCAN+rVV10's own states, at +4, +3, +2, +1, 0, −1 and −2, (+4/+3) lies 1.16 eV above the valence-band top."]}, "run_times": {"this_property": ["Our DFT code, r²SCAN single point, 2 runs (6 atoms): 5 s (108 k-points) and 9 s (500 k-points) on 4 vCPUs (AMD EPYC).", "Our DFT code, r²SCAN single point with band energies, 3 runs (6 atoms, 108 k-points): from 6 s (bands at 59 k-points) to 10 s (bands at 113 k-points) on 4 vCPUs (AMD EPYC), summing to 22 s.", "Our DFT code, HSE06 single point with band energies (6 atoms, 81 k-points, bands at 5 k-points): 18 s on 16 vCPUs (AMD EPYC).", "Our DFT code, r²SCAN single point with band energies (6 atoms, 360 k-points, bands at 4 k-points): 7 s on 4 vCPUs (AMD EPYC).", "Our DFT code, r²SCAN DFPT Γ-point phonons, permittivity and Born charges with their ground state (6 atoms, 108 k-points, further k-points of its own for the field's response): 46 s on 4 vCPUs (Intel Xeon Platinum 8223CL).", "pydefect, finite-size charge corrections, 24 runs: 2 to 4 s each on 4 vCPUs (Intel Xeon), summing to 61 s.", "Its runs, timed or not, include those on the perfect crystal, and any on an element, but not those behind its hull of competing phases."]}}